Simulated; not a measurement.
{"formula": "NaCdIn2", "space_group": "Cmcm", "property": "relaxed structure and formation energy", "method": {"name": "r²SCAN", "program": "dft", "known_error": "On alloys and other crystals with few anions or none in our tests, it missed measured formation enthalpies by 0.05 eV per atom and volumes by 1.5% on average. Its competing phases and elements may have used any of our builds. Put on one zero, their energies agreed within 0.13 meV per atom in nine of ten, but about one magnetic run in fifty ended in another state."}, "notes": ["A learned potential took the relaxation's first steps, and DFT finished it. No distortion of lower symmetry was looked for, except any that an order of spins or orbitals brings, so the crystal may be unstable against one.", "The hull is built from a list of measured and predicted phases of these elements, in the same method. Most of those were relaxed by a learned potential and then loosely by DFT, which in a few left the potential's cell as it was.", "The states at the Fermi level are averaged over about 0.1 eV.", "The formation energy is relative to bcc Na, hcp Cd and tetragonal In."], "values": {"formation_energy_eV_per_atom": -0.183, "energy_above_hull_meV_per_atom": 0, "cohesive_energy_eV_per_atom": 1.92, "band_gap_eV": 0.0, "states_at_fermi_level_per_eV_per_atom": 0.23, "unenhanced_sommerfeld_coefficient_mJ_per_K2_per_mol_of_atoms": 0.54, "density_g_per_cm3": 5.91, "volume_Å3_per_atom": 25.64, "magnetic_order": "none", "dimensions_of_bonding": 3, "is_polar": false, "nearest_neighbours_Å": {"Cd–In": 2.92, "Na–Cd": 3.2}, "neighbours": {"Na": "3 Cd (1 at 3.20 and 2 at 3.36 Å) and 10 In (4 at 3.40, 2 at 3.60 and 4 at 3.65 Å)", "Cd": "6 In (2 at 2.92 and 4 at 2.99 Å) and 3 Na (1 at 3.20 and 2 at 3.36 Å)", "In": "3 Cd (1 at 2.92 and 2 at 2.99 Å), 2 In at 2.98 and 3.03 Å and 5 Na (2 at 3.40, 1 at 3.60 and 2 at 3.65 Å)"}, "lowest_mixture_of_other_formulas": [{"formula": "Na3In7", "space_group": "R-3m", "share_of_atoms": 0.636, "formation_energy_eV_per_atom": -0.223, "structure_is_by_analogy": true}, {"formula": "Na2Cd11", "space_group": "Pm-3", "share_of_atoms": 0.295, "formation_energy_eV_per_atom": -0.098, "structure_is_from": "the Materials Project"}, {"formula": "NaIn4", "space_group": "C2/m", "share_of_atoms": 0.068, "formation_energy_eV_per_atom": -0.167, "structure_is_by_analogy": true}], "energy_above_that_mixture_meV_per_atom": -1}, "structure": {"cell": {"a": 4.809, "b": 11.104, "c": 7.685}, "sites": [["Na", "4c", 0, 0.0767, 0.25], ["Cd", "4c", 0, 0.7886, 0.25], ["In", "8f", 0, 0.3708, 0.0526]], "relaxed_in": "r²SCAN", "before_relaxation": {"source": "a calculated one from the Alexandria database", "space_group": "Cmcm", "cell": {"a": 4.848, "b": 11.277, "c": 7.782}, "sites": [["Na", "4c", 0, 0.0778, 0.25], ["Cd", "4c", 0, 0.7903, 0.25], ["In", "8f", 0, 0.371, 0.0503]]}}, "notes_on_the_results": {"notes": ["Learned potentials relaxed some other structures of this formula and put them higher, and DFT didn't calculate them. The nearest is in space group Fm-3m, and is estimated to lie about 85 meV per atom higher.", "The relaxed crystal is itself among the listed phases, one from OQMD.", "No moments survive from a start with parallel spins."]}, "run_times": {"relaxation_and_ground_state": ["The learned potential PET-MAD, first guess at the structure, which DFT may not use (8 atoms): 11 s on 4 vCPUs (AMD EPYC).", "r²SCAN single point, 4 runs (8 atoms): from 6 s (192 k-points, light settings) to 16 s (540 k-points) on 4 vCPUs (AMD EPYC), summing to 40 s.", "r²SCAN relaxation, 2 runs (8 atoms, 4 steps): 5 s (192 k-points) and 8 s (540 k-points) on 16 vCPUs (AMD EPYC).", "r²SCAN single point with band energies (8 atoms, 240 k-points, bands at 172 k-points): 10 s on 16 vCPUs (AMD EPYC).", "Together these used 9.5 vCPU-minutes."]}}